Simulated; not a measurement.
{"step": "CH3CH2OH* → CH3CH2O* + H*", "covered_by": "acac*, 4 in the cell, or 2.3 a nm²", "abbreviations": {"acac": "acetylacetonate, C5H7O2"}, "face": "Mo(110)", "about": "Part of a network of reactions for the thermal atomic layer deposition of Mo on itself. The slab was cut from the crystal at rev-vdW-DF2's lattice (a = 3.149 Å), and is 6.7 Å thick, with its lowest 50% of atoms held. In rev-vdW-DF2's tests of this slab with Cl, CO and an adatom, a finer k-mesh than the energies' moved an energy of adsorption by up to 0.03 eV (1.5%), a wider cell (where the site was the same) by 0.02 eV (0.8%), and more held layers by 0.02 eV (0.9%), where the percentages are of those energies' mean size. ", "method": "Plane-wave PAW DFT in our DFT code. rev-vdW-DF2 made the structures and vibrations, from starts that learned potentials proposed, and r²SCAN+rVV10, optB88-vdW and RPBE are single points on those structures. optB88-vdW is close kin to rev-vdW-DF2, so their agreement shows little. RPBE has no dispersion, so it binds large fragments too weakly, to the slab and to each other. A star marks what is adsorbed. Energies are electronic, with no zero-point energy unless they say so. PET-MAD ran with D3 dispersion. The slab is Mo100, with its lowest 50 atoms held, in a cell of 1.75 nm² by 25 Å, with a dipole correction. Its k-mesh is 2×2 shifted for structures and 3×3 for energies, which are extrapolated from a Gaussian smearing of 0.2 eV. Each energy had a search for lower electronic states. rev-vdW-DF2's also tested for a magnet, and the other methods have spin only where it found one. In a bond or a structure the slab's atoms are marked (s) and the layer's (l), and z is from the slab's highest atom under the layer alone. Atoms count as bonded within 1.22 times the sum of their covalent radii plus 0.1 Å, and hollows of different stacking aren't told apart. Wavenumbers are with the slab held still, so by the reduced mass the stretch of a bond to one of its atoms is too low, by up to about half where that atom is much the lighter. The layer is held still too, so the stretch of a heavy atom's bond to one of its light atoms can be several times too low. The layer's copies are spectators, and whatever the equation names is added to them. Every structure has that same count, which stay whole on the slab but are arranged anew, and its energy is taken against the layer alone, as its own search arranged it, which needn't be the lowest way. What is added can squeeze the spectators into the rest of a small cell, which can cost more than on a wide face at this coverage. Only a metal atom that is added, bare or in a complex, may bond to spectators, and not if one of its ligands is their like. Any other bond to one counts as another species, and so as another step. Whether such a layer would form, or last at a process's temperature, isn't tested here. Each reactant and product is at its lowest found, in a cell of its own with the whole layer.", "the_layer_alone_in_rev-vdW-DF2": {"copies_by_their_bonds": {"C to 1 Mo (×2); C to 2 Mo; O to 2 Mo (×2)": 3, "C to 2 Mo (×3); O to 2 Mo; O to 3 Mo": 1}}, "search": "The learned potential PET-MAD began 18 scans and 40 guesses with the bonds half made, tried tops in 64 further arrangements of the spectators, and refined the lowest. DFT tried 3 of its lowest paths, and a lower one may exist. Moves between sites, of the spectators too, are taken to be faster than the step.", "known_errors": ["Against 15 barriers of small molecules on Ru, Rh, Ir and NiAl, derived from measurements (three are those of functionals that match molecular beams, one of them RPBE), the mean absolute error was 0.41 eV (46% of the mean size) in rev-vdW-DF2, 0.50 (55%) in r²SCAN+rVV10, 0.35 (39%) in optB88-vdW and 0.16 (18%) in RPBE. On average rev-vdW-DF2 put the 7 from the gas 0.56 eV (77%) too low, the 5 splittings on the surface 0.29 eV (31%) too low and the 3 recombinations 0.28 eV (22%) too high. In rev-vdW-DF2, 29 differences between them of over 0.2 eV (0.87 on average) were 58% off, and 86% had the right sign. So rev-vdW-DF2 missed our pass mark (0.2 eV and 25%, with differences under 50% off and 85% right in sign). RPBE met it. Trends between faces are barely tested. No measured case had a halogen, a precursor or a large ligand, or was on Mo or a silicide.", "That check is of clean faces. Among spectators only two values were checked, water's binding among O on Ru and CO's barrier to burning among O on Rh (with 0.44 of a layer, against the measured 0.5), and the mean absolute error was 0.18 eV (20% of the mean size) in rev-vdW-DF2, 0.33 (37%) in r²SCAN+rVV10, 0.18 (21%) in optB88-vdW and 0.27 (30%) in RPBE. These are too few for a pass.", "A lower arrangement may exist. A fragment that is no step's reactant has seldom had such a start.", "Of 161 random states and tops on covered faces, a search twice as long from another seed found one lower by over 0.1 eV for 29 (18%), by 1.12 eV at most, and only a higher one for 25. It found one for 1 of the 2 that had none.", "In 14 random cases with no spin in the narrower cells, VASP's r²SCAN+rVV10 gave the saddles' heights over their two ends within 0.008 eV of this program's on average (1.0% of their mean size), and 0.04 eV at worst."], "outcome": "The top is a saddle that was converged on DFT's forces, with a negative curvature along its mode. DFT relaxations from its two sides gave the structures before and after it. Those could stop at 0.05 eV/Å, so either may be a shelf and no true minimum.", "top_above_the_reactants_eV": {"covered": {"rev-vdW-DF2": 0.63, "r²SCAN+rVV10": 0.67, "optB88-vdW": 0.65, "RPBE": 0.76, "range": "0.13 eV, 19% of their mean size (0.04 eV without RPBE)"}, "clean": {"rev-vdW-DF2": 0.24, "r²SCAN+rVV10": 0.26, "optB88-vdW": 0.26, "RPBE": 0.29}}, "top_above_the_free_molecule_eV": {"covered": {"rev-vdW-DF2": -0.3, "r²SCAN+rVV10": -0.48, "optB88-vdW": -0.27, "RPBE": 0.94, "range": "1.42 eV, 285% of their mean size (0.21 eV without RPBE)", "signs": "differ, but only by RPBE's"}, "clean": {"rev-vdW-DF2": -0.69, "r²SCAN+rVV10": -0.82, "optB88-vdW": -0.7, "RPBE": 0.15}}, "top_above_the_products_eV": {"covered": {"rev-vdW-DF2": 2.01, "r²SCAN+rVV10": 2.27, "optB88-vdW": 2.03, "RPBE": 1.82, "range": "0.45 eV, 22% of their mean size (0.26 eV without RPBE)"}, "clean": {"rev-vdW-DF2": 1.84, "r²SCAN+rVV10": 1.98, "optB88-vdW": 1.89, "RPBE": 1.69}}, "reaction_energy_eV": {"covered": {"rev-vdW-DF2": -1.38, "r²SCAN+rVV10": -1.6, "optB88-vdW": -1.38, "RPBE": -1.06, "range": "0.54 eV, 40% of their mean size (0.22 eV without RPBE)", "signs": "agree"}, "clean": {"rev-vdW-DF2": -1.61, "r²SCAN+rVV10": -1.72, "optB88-vdW": -1.63, "RPBE": -1.41}}, "rise_of_the_top_from_the_clean_face_eV": {"rev-vdW-DF2": 0.39, "r²SCAN+rVV10": 0.34, "optB88-vdW": 0.43, "RPBE": 0.79, "range": "0.45 eV, 92% of their mean size (0.09 eV without RPBE)", "signs": "agree"}, "rates": {"about": "By transition-state theory, at kT/h over the highest in free energy of the top and the two sides, with no tunnelling, diffusion or count of equivalent paths. Where two fragments meet, a constant is per site, and is to be multiplied by both coverages. The adsorbate's atoms vibrate harmonically on a rigid slab, with imaginary modes and those under 50 cm⁻¹ raised to that, which understates the entropy of what is loosely bound. They leave out the layer's own vibrations and the entropy of its arrangements.", "°C": [200, 300, 400], "forward": {"rev-vdW-DF2_zero_point_change_to_the_top_eV": -0.2, "rev-vdW-DF2_prefactor_over_the_top_at_300_°C_per_s": "9.2e+12", "log10_rate_constant_per_s": {"rev-vdW-DF2": [8.4, 9.2, 9.9], "r²SCAN+rVV10": [7.9, 8.8, 9.5], "optB88-vdW": [8.2, 9.1, 9.7], "RPBE": [6.9, 8.1, 8.9], "range": [1.5, 1.1, 1.0], "range_without_RPBE": [0.5, 0.4, 0.4]}}, "backward": {"rev-vdW-DF2_zero_point_change_to_the_top_eV": -0.07, "rev-vdW-DF2_prefactor_over_the_top_at_300_°C_per_s": "2.9e+13", "log10_rate_constant_per_s": {"rev-vdW-DF2": [-7.3, -3.6, -1.0], "r²SCAN+rVV10": [-10.1, -5.9, -3.0], "optB88-vdW": [-7.5, -3.8, -1.2], "RPBE": [-5.3, -1.9, 0.4], "range": [4.8, 4.0, 3.4], "range_without_RPBE": [2.8, 2.3, 2.0]}}, "from_the_gas": {"about": "Of an ideal gas that is trapped at every collision, and then either leaves or takes this step, on 15 sites a nm². It assumes a free way to where the path begins, which may be a ready hole in the layer, so the real chance may be orders of magnitude lower.", "collisions_per_site_and_s_at_10_Pa": [12000.0, 11000.0, 10000.0], "log10_chance_per_collision_if_the_way_in_is_free": {"rev-vdW-DF2": [-0.2, -0.5, -0.8], "r²SCAN+rVV10": [0.0, 0.0, -0.1], "optB88-vdW": [-0.3, -0.6, -1.0], "RPBE": [-12.8, -11.1, -10.0], "range": [12.8, 11.1, 9.9], "range_without_RPBE": [0.3, 0.6, 0.9]}}}, "in_rev-vdW-DF2": {"apart": {"CH3CH2OH*": "O to 1 Mo", "CH3CH2O*": "O to 3 Mo", "H*": "H to 3 Mo"}, "along_the_path": {"before": {"eV_against_the_top_on_the_structures_mesh": -0.13, "parting_O8–H9_Å": 1.0, "bonded": "O to 2 Mo"}, "top": {"eV_against_the_top_on_the_structures_mesh": 0.0, "parting_O8–H9_Å": 1.19, "bonded": "O to 2 Mo"}, "after": {"eV_against_the_top_on_the_structures_mesh": -1.75, "parting_O8–H9_Å": 2.72, "bonded": "O to 3 Mo; H to 3 Mo"}}, "at_the_top": {"bonds_to_the_slab_Å": {"O8–Mo(s)": [2.27, 2.36]}, "own_bonds_Å": {"C1–H2": 1.1, "C1–H3": 1.1, "C1–H4": 1.1, "C1–C5": 1.51, "C5–H6": 1.1, "C5–H7": 1.1, "C5–O8": 1.46, "O8–H9": 1.19}, "bader_charge_e": -0.35, "bader_charges_e": {"C1": 0.03, "H2": -0.01, "H3": 0.01, "H4": 0.0, "C5": 0.44, "H6": 0.04, "H7": 0.01, "O8": -1.08, "H9": 0.2}, "work_function_eV": {"the_layer_alone": 3.74, "with_it": 3.49}, "wavenumbers_cm-1": "1078i 56 89 102 140 187 259 310 429 734 779 822 986 1066 1117 1245 1279 1336 1353 1420 1429 1445 2928 2936 2980 3003 3017", "to_the_nearest_spectators_Å": ["H2–H(l) 2.19", "H7–H(l) 2.54", "O8–O(l) 3.00"], "structure_Å": "C1 0.00 0.00 3.57; H2 0.08 -1.09 3.42; H3 -0.87 0.36 2.99; H4 -0.18 0.19 4.64; C5 1.27 0.70 3.13; H6 1.21 1.79 3.28; H7 2.15 0.32 3.67; O8 1.53 0.48 1.71; H9 2.64 0.22 1.41; Mo(s) 1.55 -1.01 -0.11; Mo(s) 0.63 1.52 -0.10; H(l) 0.96 -2.94 2.65; H(l) 4.57 -0.24 3.15; O(l) -0.70 2.47 1.36"}}, "notes": ["Some of the clean face's values are from a cell of another width.", "In RPBE the reactant lies above the free molecule at this structure, so barriers and rates from that state mean little there."], "doubts": ["The barrier to getting through the layer from the gas has no estimate here, and may be what limits this step."], "run_times": ["a search for a fragment's layers with the learned potential PET-MAD (212 atoms): 4,289 s on 16 vCPUs (AMD EPYC).", "anneals by molecular dynamics, and relaxations with a learned potential, and not DFT (156 atoms): 136 s on one shared H100.", "relaxations with a learned potential, and not DFT (156 atoms): 3 s on one shared H100.", "rev-vdW-DF2 relaxation of a slab in our DFT code, 4 runs (156 atoms): 498 to 811 s each on 16 vCPUs (AMD EPYC).", "a run of our DFT code that needed more memory, 3 runs (156 to 165 atoms): 304 to 434 s each on 16 vCPUs (AMD EPYC, Intel Xeon).", "rev-vdW-DF2 single point on a slab in our DFT code, with a search for lower electronic states, 3 runs (156 to 165 atoms): 426 to 485 s each on 32 vCPUs (AMD EPYC).", "a search for a fragment's poses with the learned potential PET-MAD (109 atoms): 485 s on 16 vCPUs (AMD EPYC).", "a search for a step's saddles with the learned potential PET-MAD, 2 runs (109 to 165 atoms): 1,550 to 3,367 s each on 16 vCPUs (AMD EPYC, Intel Xeon).", "a search for a fragment's poses among spectators with the learned potential PET-MAD (165 atoms): 1,425 s on 16 vCPUs (Intel Xeon).", "rev-vdW-DF2 search for a saddle and its ends in our DFT code, with the learned potential PET-MAD choosing the steps (165 atoms): 2,764 s on 16 vCPUs (AMD EPYC).", "r²SCAN+rVV10 single point on a slab in our DFT code, with a search for lower electronic states, 2 runs (156 to 165 atoms): 420 to 911 s each on 16 vCPUs (AMD EPYC, Intel Xeon).", "optB88-vdW single point on a slab in our DFT code, with a search for lower electronic states, 2 runs (156 to 165 atoms): 167 to 179 s each on 16 vCPUs (AMD EPYC).", "RPBE single point on a slab in our DFT code, with a search for lower electronic states, 2 runs (156 to 165 atoms): 149 to 358 s each on 16 vCPUs (AMD EPYC, Intel Xeon).", "rev-vdW-DF2 single point on a slab in our DFT code, with a search for lower electronic states (156 atoms): 78 s on 16 vCPUs (AMD EPYC).", "rev-vdW-DF2 force constants of an adsorbate by finite differences in our DFT code, 2 runs (165 atoms): 1,412 to 1,947 s each on 16 vCPUs (AMD EPYC, Intel Xeon)."]}